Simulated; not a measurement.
{"formula": "KNiPO4", "space_group": "R-3", "property": "relaxed structure and formation energy", "method": {"name": "r²SCAN+U (U = 2.4 eV on Ni)", "program": "dft", "known_error": "On oxides and halides with a U in our tests, it missed measured formation enthalpies by 0.03 eV per atom and volumes by 1% on average. Its competing phases and elements may have used any of our builds. Put on one zero, their energies agreed within 0.13 meV per atom in nine of ten, but about one magnetic run in fifty ended in another state."}, "notes": ["A learned potential took the relaxation's first steps, and DFT finished it. No distortion of lower symmetry was looked for, except any that an order of spins or orbitals brings, so the crystal may be unstable against one.", "The hull is built from a list of measured and predicted phases of these elements, in the same method. Most of those were relaxed by a learned potential and then loosely by DFT, which in a few left the potential's cell as it was.", "The energies of the metals with a U, and of O₂, F₂ and Cl₂, each have a shift that is fitted to measured formation enthalpies.", "A label such as O1 counts that element's sites, in the structure's order.", "The formation energy is relative to bcc K, Ni's fitted energy, black P (measured enthalpies usually start from red P or else from white P, which lies higher) and O₂'s fitted energy.", "In our tests on oxides of divalent Mn or Ni, the gap in r²SCAN with a U was mostly too narrow, by up to 1.8 eV.", "r²SCAN+U can choose the wrong magnetic order, or give one to a crystal that really has none."], "structure": {"cell": {"a": 4.841, "c": 28.029}, "sites": [["K", "6c", 0, 0, 0.2109], ["Ni", "6c", 0, 0, 0.3349], ["P", "6c", 0, 0, 0.061], ["O", "6c", 0, 0, 0.1154], ["O", "18f", 0.0056, 0.3071, 0.9572]], "relaxed_in": "r²SCAN+U (U = 2.4 eV on Ni)", "before_relaxation": {"source": "a calculated one from the Open Quantum Materials Database", "space_group": "R-3", "cell": {"a": 4.811, "c": 27.731}, "sites": [["K", "6c", 0, 0, 0.2102], ["Ni", "6c", 0, 0, 0.3348], ["P", "6c", 0, 0, 0.0616], ["O", "6c", 0, 0, 0.1168], ["O", "18f", 0.0047, 0.31, 0.9568]]}}, "values": {"formation_energy_eV_per_atom": -2.231, "energy_above_hull_meV_per_atom": 0, "band_gap_eV": 4.31, "gap_is_direct": true, "least_direct_gap_eV": 4.31, "density_g_per_cm3": 3.38, "volume_Å3_per_atom": 13.54, "magnetic_order": "antiferromagnetic", "kind_of_order_is_decided_in_this_method": true, "net_moment_μB_per_formula_unit": 0.0, "dimensions_of_bonding": 3, "is_polar": false, "nearest_neighbours_Å": {"P–O": 1.52, "Ni–O": 2.06, "K–O": 2.68}, "neighbours": {"K": "7 O (1 at 2.68, 3 at 2.79 and 3 at 2.80 Å)", "Ni": "6 O (3 at 2.06 and 3 at 2.08 Å) [NiO₆ octahedron, angles 86 to 95°]", "P": "4 O (1 at 1.52 and 3 at 1.56 Å)", "O1": "1 P at 1.52 Å and 4 K (1 at 2.68 and 3 at 2.80 Å)", "O2": "1 P at 1.56 Å, 2 Ni at 2.06 and 2.08 Å and 1 K at 2.79 Å"}, "shortest_distances_of_other_pairs_Å": {"Ni–Ni": 2.8, "K–Ni": 3.47, "K–K": 3.74}, "lowest_mixture_of_other_formulas": [{"formula": "K4Ni7(PO4)6", "space_group": "Cm", "share_of_atoms": 0.732, "formation_energy_eV_per_atom": -2.161, "structure_is_by_analogy": true}, {"formula": "K4P2O7", "space_group": "C2", "share_of_atoms": 0.232, "formation_energy_eV_per_atom": -2.527, "structure_is_by_analogy": true}, {"formula": "NiO", "space_group": "Fm-3m", "share_of_atoms": 0.036, "formation_energy_eV_per_atom": -1.234, "structure_is_from": "the Materials Project"}], "energy_above_that_mixture_meV_per_atom": -19}, "measured": ["Measured on KNiPO4 (Pna21): volume 14.12 Å³/atom (diffraction)."], "notes_on_the_results": {"notes": ["Through its 6 O, Ni shares edges with 3 Ni, and corners with 6 P. Through its 4 O, P shares corners with 6 Ni. That count leaves out K.", "Another structure of this formula, a measured one (COD 1530305) in space group Pna2_1, lies 28 meV per atom above the crystal.", "The relaxed crystal is itself among the listed phases, one from OQMD.", "Occupations of the d shells' natural orbitals, out of 1 for each spin, with U = 2.4 eV on Ni: Ni, majority 1.00 × 5 and minority 1.00 × 3, 0.13 × 2.", "The band gap is direct, at a point near k = (0.33, 0.33, 0). Here k is in the reciprocal axes of the conventional cell."]}, "run_times": {"relaxation_and_ground_state": ["The learned potential PET-OMat, first guess at the structure, which DFT may not use (14 atoms): 10 s on 4 vCPUs (AMD EPYC).", "r²SCAN+U single point, 8 runs: from 8 s (14 atoms, 50 k-points, light settings) to 19 s (28 atoms, 25 k-points, spin-polarised, light settings) on 4 vCPUs (Intel Xeon), summing to 1.8 min.", "r²SCAN+U single point, 6 runs (spin-polarised): from 8 s (28 atoms, 64 k-points, light settings) to 22 s (14 atoms, 256 k-points) on 16 vCPUs, summing to 83 s.", "r²SCAN+U relaxation (14 atoms, 50 k-points, spin-polarised, 4 steps): 6 s on 16 vCPUs (Intel Xeon).", "r²SCAN+U single point with band energies, 2 runs (14 atoms, 256 k-points, spin-polarised): 24 s (bands at 17 k-points) and 38 s (bands at 69 k-points) on 16 vCPUs (Intel Xeon).", "Together these used 48 vCPU-minutes."]}}